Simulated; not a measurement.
{"formula": "CaCu4Zn8", "space_group": "I4/mmm", "property": "plasma frequency and Fermi velocity", "method": {"name": "r²SCAN", "program": "The DFT code and BoltzTraP2 26.3.1", "known_error": "In our tests on 28 metals, its plasma frequencies missed the measured ones by 13% in the median and were mostly too high, most of all in the magnets Fe and FeSn, at 1.7 and 2.6 times the measured."}, "notes": ["BoltzTraP2 interpolated the bands from 1881 irreducible k-points. The sums over the Fermi surface are at 300 K, without spin–orbit coupling. The plasma frequency is Drude's, unscreened. All electrons are taken to have one mean free path λ, which isn't calculated. Correlations that make electrons heavier are left out."], "values": {"plasma_frequency_eV": 5.47, "rms_fermi_velocity_1e5_m_per_s": 7.12, "resistivity_times_mean_free_path_1e-16_ohm_m2": 13.0, "lowest_plasma_frequency_eV": 5.46, "highest_plasma_frequency_eV": 5.48, "resistivity_times_mean_free_path_along_best_axis_1e-16_ohm_m2": 12.3, "resistivity_times_mean_free_path_along_worst_axis_1e-16_ohm_m2": 13.3}, "structure": {"cell": {"a": 8.703, "c": 4.931}, "sites": [["Ca", "2a", 0, 0, 0], ["Cu", "8f", 0.25, 0.25, 0.25], ["Zn", "8i", 0.3499, 0, 0], ["Zn", "8j", 0.2776, 0.5, 0]], "relaxed_in": "r²SCAN", "starting_structure": "a calculated one from the Open Quantum Materials Database"}, "ground_state": {"method": "r²SCAN", "program": "dft", "energy_above_hull_meV_per_atom": 12, "magnetic_order": "none"}, "notes_on_the_results": {"notes": ["The plasma frequency is 5.48 eV in the ab plane and 5.46 along c, with a root mean square of 5.47. On their own k-mesh, these sums have 0.32 states per eV and atom at the Fermi level.", "The resistivity times λ is 13.3 × 10⁻¹⁶ Ω m² in the ab plane and 12.3 along c, with a harmonic mean of 13.0."]}, "run_times": {"this_property": ["r²SCAN single point with band energies (13 atoms, 256 k-points, bands at 51 k-points): 20 s on 4 vCPUs (AMD EPYC).", "r²SCAN single point with band energies, 9 runs (13 atoms, 256 k-points): from 11 s (bands at 120 k-points) to 31 s (bands at 940 k-points) on 16 vCPUs (AMD EPYC), summing to 3.6 min.", "BoltzTraP2, band interpolation and Boltzmann transport, 5 runs (13 atoms, 9 bands): from 8 s (51 irreducible k-points) to 37 s (1,881 irreducible k-points) on 4 vCPUs (Intel Xeon), summing to 81 s.", "Together these used 64 vCPU-minutes."]}}